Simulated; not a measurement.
{"formula": "Pd9PtSn2", "space_group": "P4/mmm", "property": "electric field gradients and quadrupole couplings", "method": {"name": "r²SCAN", "program": "our DFT code", "known_error": "These runs use's own PAW data, which differ from the ground state's."}, "notes": ["The gradients are for atoms at rest. Vzz is the tensor's principal value of largest size. A coupling is the size of eQVzz/h, for the isotope's tabulated quadrupole moment Q (Stone, IAEA, INDC(NDS)-0833, 2021). A site's number counts its element's sites in the structure's order.", "Spin–orbit coupling is left out, which can move the gradients at and beside Pt and Sn. In our tests it moved some heavy elements' by next to nothing, and Bi's in Bi₂Se₃ by over half.", "We haven't compared a gradient at Pt with measurement, so the known error doesn't cover it."], "caution": "Some of these results are doubtful; see the notes after them.", "structure": {"cell": {"a": 3.996, "c": 11.764}, "sites": [["Pd", "1a", 0, 0, 0], ["Pd", "2e", 0, 0.5, 0.5], ["Pd", "2g", 0, 0, 0.3314], ["Pd", "4i", 0, 0.5, 0.1651], ["Pt", "1c", 0.5, 0.5, 0], ["Sn", "2h", 0.5, 0.5, 0.3291]], "relaxed_in": "r²SCAN", "starting_structure": "a calculated one from the Alexandria database"}, "values": {"sites": {"Pd1": {"Vzz_1e21_V_per_m2": null}, "Pd2": {"Vzz_1e21_V_per_m2": -8.94, "asymmetry": 0.09, "isotope": "105Pd", "quadrupole_coupling_size_MHz": 143, "highest_NQR_line_MHz": 42.7}, "Pd3": {"Vzz_1e21_V_per_m2": -7.36, "asymmetry": 0.0, "isotope": "105Pd", "quadrupole_coupling_size_MHz": 117, "highest_NQR_line_MHz": 35.2}, "Pd4": {"Vzz_1e21_V_per_m2": -4.15, "asymmetry": 0.52, "isotope": "105Pd", "quadrupole_coupling_size_MHz": 66.3, "highest_NQR_line_MHz": 19.0}, "Pt": {"Vzz_1e21_V_per_m2": -5.87, "asymmetry": 0.0, "Vzz_axis": "along c"}, "Sn": {"Vzz_1e21_V_per_m2": -1.9, "asymmetry": 0.0}}}, "ground_state": {"method": "r²SCAN", "program": "our DFT code", "energy_above_hull_meV_per_atom": 23, "magnetic_order": "none"}, "notes_on_the_results": {"notes": ["In 10²¹ V/m², Vzz comes out as −1.84 (asymmetry 0.00) at Pd1. That isn't given as a value, since it changes much with the k-points.", "At Pt, a coarser mesh of k-points changes the gradient by 7%.", "By Löwdin's projections in our DFT code, Pt's d orbitals hold 9.04 electrons, and dxy + dx²−y² − (dxz + dyz)/2 − dz² is −0.09, with z along the axis of Vzz. These counts move charge from anions to cations, so they compare only between sites with like neighbours, and to about 0.03 electron. A positive imbalance makes Vzz more positive, but uneven p orbitals, which aren't counted, often outweigh it.", "The gradient at Pd2, Pd3, Pd4 and Pt is what is left of large parts that cancel. In our repeats of gradients over 0.3 × 10²¹ V/m² that passed our other checks, our DFT code's and VASP's sizes differed by over a quarter at 3 of 36 sites of Pd.", "At Pd2, Pd3, Pd4 and Sn, a coarser mesh of k-points may change the gradient by up to a quarter, or by 0.04 × 10²¹ V/m² where it is small."]}, "run_times": {"this_property": ["Our DFT code, r²SCAN single point with electric field gradients (12 atoms, 968 k-points): 29 s on 4 vCPUs (Intel Xeon).", "Our DFT code, r²SCAN single point with electric field gradients on a coarser k-mesh as a check (12 atoms, 486 k-points): 41 s on 4 vCPUs (Intel Xeon).", "Our DFT code, r²SCAN single point (12 atoms, 486 k-points): 57 s on 4 vCPUs (Intel Xeon).", "Together these used 8.5 vCPU-minutes."]}}